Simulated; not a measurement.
{"formula": "RbCuZrTe2S", "space_group": "Cmcm", "property": "relaxed structure and formation energy", "method": {"name": "r²SCAN+rVV10", "program": "dft"}, "notes": ["A learned potential took the relaxation's first steps, and DFT finished it. No distortion of lower symmetry was looked for, except any that an order of spins or orbitals brings, so the crystal may be unstable against one.", "The values with spin–orbit coupling rest on a further run, with no atom moved. All the others leave it out.", "The hull is built from a list of measured and predicted phases of these elements, in the same method. Most of those were relaxed by a learned potential and then loosely by DFT, which in a few left the potential's cell as it was.", "In our tests the cohesive energies of 22 transition metals missed by 0.4 eV per atom on average, and a compound carries its elements' errors in proportion.", "Our list of phases has no other structure of this formula, so none was compared.", "r²SCAN+rVV10 puts Cu's and Ag's filled d levels too high, so such a compound's gap is typically 0.6 to 1.1 eV too narrow, and can close."], "caution": "Some of these results are doubtful; see the notes after them.", "values": {"formation_energy_eV_per_atom": -1.116, "energy_above_hull_meV_per_atom": 19, "cohesive_energy_eV_per_atom": 4.29, "band_gap_eV": 0.0, "states_at_fermi_level_per_eV_per_atom": 0.03, "unenhanced_sommerfeld_coefficient_mJ_per_K2_per_mol_of_atoms": 0.06, "density_g_per_cm3": 5.43, "volume_Å3_per_atom": 26.87, "magnetic_order": "none", "formation_energy_with_spin_orbit_eV_per_atom": -1.112, "band_gap_with_spin_orbit_eV": 0.0, "states_at_fermi_level_with_spin_orbit_per_eV_per_atom": 0.03, "dimensions_of_bonding": 3, "is_polar": false, "nearest_neighbours_Å": {"Cu–S": 2.33, "Cu–Te": 2.58, "Zr–S": 2.67, "Rb–S": 3.44}, "neighbours": {"Rb": "2 S at 3.44 Å and 6 Te (2 at 3.45 and 4 at 3.65 Å)", "Cu": "2 S at 2.33 Å (118° apart), 2 Te at 2.58 Å and 4 Zr at 3.27 Å [CuS₂Te₂ tetrahedron, angles 103 to 118°]", "Zr": "2 S at 2.67 Å, 4 Te at 2.90 Å and 4 Cu at 3.27 Å [ZrS₂Te₄ octahedron, angles 87 to 93°]", "Te": "1 Cu at 2.58 Å, 2 Zr at 2.90 Å and 3 Rb (1 at 3.45 and 2 at 3.65 Å)", "S": "2 Cu at 2.33 Å (118° apart), 2 Zr at 2.67 Å and 2 Rb at 3.44 Å"}, "shortest_distances_of_other_pairs_Å": {"Rb–Cu": 3.99, "Rb–Rb": 4.0, "Cu–Cu": 4.0, "Zr–Zr": 4.0}, "lowest_mixture_of_other_formulas": [{"formula": "RbCuZrTe3", "space_group": "P2_1/m", "share_of_atoms": 0.667, "formation_energy_eV_per_atom": -0.949, "structure_is_from": "Alexandria"}, {"formula": "RbCuZrS3", "space_group": "Cmcm", "share_of_atoms": 0.333, "formation_energy_eV_per_atom": -1.506, "structure_is_from": "Alexandria"}], "energy_above_that_mixture_meV_per_atom": 19}, "structure": {"cell": {"a": 3.998, "b": 15.78, "c": 10.221}, "sites": [["Rb", "4c", 0, 0.2745, 0.25], ["Cu", "4c", 0, 0.5275, 0.25], ["Zr", "4a", 0, 0, 0], ["Te", "8f", 0, 0.3709, 0.5526], ["S", "4c", 0, 0.9516, 0.25]], "relaxed_in": "r²SCAN+rVV10", "before_relaxation": {"source": "a calculated one from the Open Quantum Materials Database", "space_group": "Cmcm", "cell": {"a": 4.006, "b": 16.308, "c": 10.239}, "sites": [["Rb", "4c", 0, 0.27, 0.25], ["Cu", "4c", 0, 0.5273, 0.25], ["Zr", "4a", 0, 0, 0], ["Te", "8f", 0, 0.3735, 0.5507], ["S", "4c", 0, 0.9526, 0.25]]}}, "notes_on_the_results": {"notes": ["The states at the Fermi level are averaged over about 0.1 eV. Its bands overlap so little that this average may be what gives it most of them, so they and the Sommerfeld coefficient are only rough.", "Through its 2 Te and 2 S, Cu shares edges with 4 Zr, and corners with 2 Cu (Cu–S–Cu 118°). Through its 4 Te and 2 S, Zr shares edges with 4 Cu and 2 Zr, and corners with 2 Zr (Zr–S–Zr 147°). That count leaves out Rb.", "The formation energy is relative to bcc Rb, fcc Cu, ω-Zr (lower in r²SCAN+rVV10 than its usual form), trigonal Te and orthorhombic S₈.", "No lower state came from starting with parallel spins.", "Any gap is under 0.05 eV, as the valence and conduction bands touch or nearly do. They are at most 0.01 eV apart.", "With spin–orbit coupling any gap is at most 0.04 eV."], "on_the_method": {"known_error": "On compounds with a large volume per atom in our tests, it missed measured formation enthalpies by 0.06 eV per atom and volumes by 1.7% on average. Its competing phases and elements may have used any of our builds. Put on one zero, their energies agreed within 0.13 meV per atom in nine of ten, but about one magnetic run in fifty ended in another state."}}, "run_times": {"relaxation_and_ground_state": ["The learned potential PET-MAD, first guess at the structure, which DFT may not use (12 atoms): 8 s on 4 vCPUs (AMD EPYC).", "r²SCAN+rVV10 single point, 2 runs (12 atoms): 19 s (120 k-points, light settings) and 29 s (48 k-points, spin-polarised) on 4 vCPUs (Intel Xeon).", "r²SCAN+rVV10 single point, 3 runs (12 atoms): from 12 s (120 k-points, spin-polarised, light settings) to 22 s (375 k-points) on 16 vCPUs (Intel Xeon), summing to 50 s.", "r²SCAN+rVV10 relaxation (12 atoms, 120 k-points, 6 steps): 25 s on 16 vCPUs (Intel Xeon).", "r²SCAN+rVV10 single point with band energies, 2 runs (12 atoms, 144 k-points): 22 s (bands at 160 k-points) and 27 s (bands at 442 k-points) on 16 vCPUs (Intel Xeon).", "r²SCAN+rVV10 single point with band energies (12 atoms, 144 k-points, bands at 4 k-points): 19 s on 4 vCPUs (Intel Xeon).", "r²SCAN+rVV10 single point with density of states (12 atoms, 81 k-points, 648-point k-mesh for the density of states): 25 s on 16 vCPUs (Intel Xeon).", "r²SCAN+rVV10+SOC single point with density of states (12 atoms, 81 k-points, 648-point k-mesh for the density of states): 6.8 min on 16 vCPUs (Intel Xeon).", "r²SCAN+rVV10+SOC single point with band energies (12 atoms, 81 k-points, bands at 10 k-points): 36 s on 16 vCPUs (Intel Xeon).", "Together these used 2.7 vCPU-hours."]}}